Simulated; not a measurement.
{"material": "amorphous GeO₂", "defect": "interstitial Cu", "method": "These results are calculated by density functional theory, in the hybrid HSE06 unless a key names another functional. The film is modelled by 6 periodic cells, with no surface, which were chosen from 11 for a low energy and a wide gap. First the learned potential PET-MAD-S 1.6 quenched them from the melt at about 60 K/ps, with springs to keep hot anions from pairing. r²SCAN then aged each by keeping whichever of over 100 local disturbances lowered it, and r²SCAN+rVV10 relaxed it to zero stress. Plain r²SCAN then relaxed its atoms once more. Each site is a random hollow of a cell. The film only relaxes about the defect, and isn't melted or annealed with it, so an impurity that was there during growth may be bonded otherwise. The search can move the defect by a bond or more, and to another place at each charge. Our plane-wave PAW DFT code relaxed each charge at fixed volume and spin, first in r²SCAN (500 eV) from distorted starts and from the neighbouring charges' structures, and then in HSE06 (450 eV) from the best of those, at the k-point (¼, ¼, ¼), with Γ too for the band edges. Spin–orbit coupling and zero-point motion are left out. Charged cells have Kumagai and Oba's correction, and vertical levels that of Gake et al., both in our own code, with the film's dielectric constants from perturbation theory in r²SCAN, at Γ in one to three of its cells.", "known_error": "In our tests, mostly on vacancies, H and main-group guests in oxides and nitrides, a site's thermodynamic level in HSE06 moved by 0.05 eV in VASP at the same structures (root mean square), by 0.2 in a cell four times as large, and by 0.2 with 60% more starts, which moved a mean of six sites by 0.1. Most hardly moved, and a few by 1 eV or more. Those starts moved HSE06's vertical levels by 0.4 eV, and formation energies in both HSE06 and r²SCAN by 0.2, apart from two sites in Si₃N₄. Where we compared them, HSE06's gaps of such cells lay from about 1.5 eV under measured ones (SiO₂ and AlN) to about 1 over (Nb₂O₅), so whether a level near an edge is in a real film's gap isn't settled.", "check_against_measurements": "In HSE06, eleven vertical levels in amorphous oxides were 0.9 eV from measured absorption, photoemission and detrapping energies (root mean square), which misses our bar of 0.6, though an absorption also has the attraction that these leave out. The error in a change was 1.2 eV, against 2.1 for predicting none. HSE06's thermodynamic levels in two silicate glasses failed against redox potentials in melts: under 80% of pairs were in order, and changes were worse than predicting none. A melt compensates each charge and these cells don't, and the errors follow the defect's charge, by about 1 eV for each unit.", "definitions": "A level is the Fermi level at which two relaxed charges are equal in energy, whatever barrier lies between them. A vertical level keeps the atoms of its first charge, and has no attraction between electron and hole. Each method's edges are its own highest filled and lowest empty levels of the same cell with nothing added. They can be tail states, and they and the film's own traps can lie on the miscoordinated atoms that a fast quench leaves. U is the level at which a charge gains an electron less that at which it loses one. It is given only at sites where every carrier is on or beside the defect, and the spin on the Cu changes in both steps with no bond between anions made or broken, so its mean needn't be the difference of the mean levels. A carrier counts as spread if under about half of it lies in a sphere of 15 atoms' volume. So small a cell can't hold a shallow, hydrogen-like state. A state with no unpaired electron is spin-restricted. Each method has its own state of each charge, which is the lowest that it found, except that one with a spread carrier has to be 0.7 eV lower to count, and one with a carrier trapped elsewhere 0.5 eV. Charges that weren't tried can be lower, as the film itself can trap further carriers. A bond is any contact within 0.45 Å of the covalent radii's sum that no third atom bridges at over 80°. Formation energies have the Fermi level at the method's own valence edge, and exchange atoms with fcc Cu. They leave out what the glass itself gained, where undoing the defect shows a gain. If the Cu held all the change, its formal valence would be the charge. An atom's spin or share is that in its Voronoi cell.", "charges_tried": ["+2", "+1", "0", "−1"], "charges_left_out_as_too_large_for_the_cell": ["+3"], "site": "4 of 6", "place_angstrom": [2.64, 1.44, 7.45], "the_host_cells_atoms_by_number_of_bonds_in_r2scan": {"Ge": {"4": 35, "5": 1}, "O": {"2": 71, "3": 1}}, "structure_before_relaxing_made_from_the_r2scan_host": {"lattice_angstrom": [[11.869, 0.055, -0.05], [0.055, 12.059, -0.165], [-0.05, -0.165, 12.231]], "positions_angstrom": {"Ge1": [2.55, 2.88, 2.69], "Ge2": [0.16, 8.13, 9.55], "Ge3": [2.22, 9.86, 6.77], "Ge4": [2.23, 8.12, 4.3], "Ge5": [9.19, 2.96, 6.04], "Ge6": [11.21, 7.44, 3.66], "Ge7": [11.16, 3.97, 8.07], "Ge8": [5.9, 1.23, 11.0], "Ge9": [8.82, 8.25, 9.52], "Ge10": [4.68, 5.85, 8.45], "Ge11": [6.89, 10.37, 10.67], "Ge12": [6.5, 4.24, 6.69], "Ge13": [1.86, 4.73, -0.04], "Ge14": [11.54, 9.73, 1.49], "Ge15": [11.7, 7.22, 0.14], "Ge16": [7.9, 3.45, 0.23], "Ge17": [6.11, 8.48, 0.77], "Ge18": [5.13, 2.55, 4.39], "Ge19": [2.1, 11.96, 1.6], "Ge20": [2.7, 9.53, 9.87], "Ge21": [6.92, 7.27, 6.94], "Ge22": [1.34, 5.29, 4.46], "Ge23": [8.05, 2.07, 3.3], "Ge24": [4.08, 11.91, 5.46], "Ge25": [1.48, 6.04, 7.77], "Ge26": [4.33, 10.14, 2.8], "Ge27": [8.66, 8.74, 4.87], "Ge28": [9.0, 0.45, 7.82], "Ge29": [9.6, 11.22, 3.54], "Ge30": [2.97, 0.39, 11.22], "Ge31": [4.07, 6.73, 11.26], "Ge32": [6.05, 11.85, 8.08], "Ge33": [10.84, 10.35, 6.32], "Ge34": [8.56, 6.64, -0.04], "Ge35": [0.94, 2.29, 9.94], "Ge36": [9.85, 2.2, 10.27], "O37": [4.37, 1.22, 11.84], "O38": [3.28, 5.21, 11.53], "O39": [9.49, 7.68, 3.72], "O40": [2.87, 8.48, 5.87], "O41": [5.21, 7.05, 7.27], "O42": [9.08, 0.69, 3.06], "O43": [11.48, 9.03, -0.09], "O44": [8.48, 9.67, 10.5], "O45": [2.34, 1.27, 9.86], "O46": [1.59, 5.37, 6.18], "O47": [4.82, 11.51, 6.96], "O48": [8.25, 10.3, 4.19], "O49": [10.06, 11.11, 7.69], "O50": [2.01, 1.22, 2.9], "O51": [0.86, 10.82, 2.06], "O52": [10.17, 6.46, 0.57], "O53": [7.54, 5.65, 6.63], "O54": [7.71, 5.16, 0.26], "O55": [5.86, 9.32, 11.59], "O56": [7.14, 8.13, 5.43], "O57": [6.97, 11.96, 11.39], "O58": [2.97, 5.57, 8.55], "O59": [11.41, 1.43, 10.43], "O60": [11.81, 8.03, 2.08], "O61": [10.42, 8.44, 8.9], "O62": [5.25, 6.39, 10.01], "O63": [7.65, 2.96, 6.9], "O64": [6.16, 10.44, 9.09], "O65": [4.88, 11.04, 4.17], "O66": [0.99, 5.97, 0.82], "O67": [6.55, 1.58, 4.04], "O68": [5.6, 1.16, 9.27], "O69": [3.53, 10.83, 10.68], "O70": [0.2, 6.82, 10.7], "O71": [10.42, 4.11, 6.49], "O72": [7.63, 2.86, 1.83], "O73": [0.49, 8.37, 4.62], "O74": [2.22, 3.44, 1.09], "O75": [8.57, 6.8, 10.47], "O76": [0.52, 10.03, 7.06], "O77": [4.27, 3.02, 2.95], "O78": [3.05, 8.03, 10.7], "O79": [5.58, 4.02, 5.22], "O80": [4.06, 1.57, 5.38], "O81": [1.22, 7.71, 8.17], "O82": [4.9, 7.24, 0.55], "O83": [5.77, 9.34, 2.24], "O84": [9.91, 8.88, 6.08], "O85": [9.36, 2.65, 11.87], "O86": [0.59, 2.75, 8.27], "O87": [3.69, 11.22, 1.59], "O88": [1.74, 0.5, 0.17], "O89": [1.66, 3.67, 3.96], "O90": [2.48, 11.26, 5.71], "O91": [5.43, 4.32, 8.06], "O92": [10.85, 11.23, 4.78], "O93": [9.81, 1.43, 6.62], "O94": [7.74, 8.15, 8.17], "O95": [8.78, 1.07, 9.45], "O96": [2.99, 9.04, 3.05], "O97": [2.46, 6.46, 3.79], "O98": [8.94, 3.17, 4.34], "O99": [7.73, 7.87, 0.89], "O100": [10.05, 10.32, 2.1], "O101": [0.96, 9.63, 10.01], "O102": [9.92, 3.64, 9.26], "O103": [11.85, 5.51, 8.38], "O104": [7.47, 12.08, 7.09], "O105": [0.98, 3.76, 10.89], "O106": [3.17, 9.77, 8.22], "O107": [11.57, 5.76, 3.92], "O108": [6.6, 2.77, 11.36], "Cu109": [2.64, 1.44, 7.45]}}, "gap_in_hse06_ev": 5.14, "gap_in_r2scan_ev": 3.87, "levels": [{"charges": "+2/+1", "above_valence_edge_in_hse06_ev": 1.42, "below_conduction_edge_in_hse06_ev": 3.71, "above_valence_edge_in_r2scan_ev": 0.8}, {"charges": "+1/0", "above_valence_edge_in_hse06_ev": 4.68, "below_conduction_edge_in_hse06_ev": 0.45, "above_valence_edge_in_r2scan_ev": 3.51}, {"charges": "0/−1", "above_valence_edge_in_hse06_ev": 3.99, "below_conduction_edge_in_hse06_ev": 1.14, "above_valence_edge_in_r2scan_ev": 3.02}, {"charges": "+1/−1", "above_valence_edge_in_hse06_ev": 4.34, "below_conduction_edge_in_hse06_ev": 0.8, "above_valence_edge_in_r2scan_ev": 3.26}], "vertical_levels": [{"from_charge": "+2", "to_charge": "+1", "above_valence_edge_in_hse06_ev": 3.15, "below_conduction_edge_in_hse06_ev": 1.99}, {"from_charge": "+1", "to_charge": "+2", "above_valence_edge_in_hse06_ev": -0.3, "below_conduction_edge_in_hse06_ev": 5.43, "notes_on_hse06": ["Here it lies within the valence band."]}, {"from_charge": "0", "to_charge": "+1", "above_valence_edge_in_hse06_ev": 1.14, "below_conduction_edge_in_hse06_ev": 4.0}, {"from_charge": "0", "to_charge": "−1", "above_valence_edge_in_hse06_ev": 5.04, "below_conduction_edge_in_hse06_ev": 0.1}, {"from_charge": "−1", "to_charge": "0", "above_valence_edge_in_hse06_ev": 2.28, "below_conduction_edge_in_hse06_ev": 2.86}], "u_by_charge_in_hse06_ev": {"+1": 3.26, "0": -0.69}, "states_in_hse06": [{"charge": "+2", "unpaired_electrons": 1, "carriers": "on or beside the defect", "lowest_of_the_charges_tried_at_fermi_levels": "below 1.42 eV", "formation_energy_in_r2scan_ev": -2.22, "correction_included_in_hse06_ev": 1.44, "bonds_of_the_added_Cu": "O at 1.90, O at 1.93, O at 2.04, O at 2.16 Å", "atoms_with_most_spin": [{"atom": "Cu109", "spin": 0.76}], "unpaired_electrons_tried_in_either_method": [1], "starts": {"HSE06": 1, "r²SCAN": 14}, "largest_force_ev_per_angstrom": 0.02, "relaxed_positions_of_atoms_that_moved_over_0.15_angstrom": {"Ge2": [0.1, 8.25, 9.39], "Ge3": [2.1, 9.3, 6.88], "Ge4": [2.34, 7.85, 4.25], "Ge8": [5.87, 1.21, 11.18], "Ge10": [4.66, 6.01, 8.41], "Ge14": [11.8, 9.73, 1.63], "Ge15": [11.87, 7.35, 0.03], "Ge18": [5.08, 2.34, 4.39], "Ge19": [2.33, 11.82, 1.83], "Ge21": [6.9, 7.25, 6.78], "Ge22": [1.25, 5.13, 4.45], "Ge24": [4.18, 11.6, 5.54], "Ge25": [1.47, 6.1, 7.62], "Ge26": [4.6, 9.9, 3.03], "Ge27": [8.62, 8.72, 4.71], "Ge28": [8.84, 0.51, 7.81], "Ge29": [9.63, 11.28, 3.4], "Ge30": [2.97, 0.29, 11.34], "Ge32": [5.92, 11.9, 8.23], "Ge33": [10.65, 10.3, 6.37], "Ge34": [8.69, 6.66, -0.2], "O37": [4.36, 1.04, 12.06], "O40": [2.81, 8.02, 5.92], "O43": [12.06, 9.17, 0.01], "O45": [2.33, 1.31, 10.11], "O47": [4.56, 11.69, 7.2], "O49": [9.9, 11.13, 7.66], "O51": [1.11, 10.71, 2.58], "O52": [10.31, 6.66, 0.4], "O53": [7.41, 5.61, 6.45], "O54": [7.88, 5.18, 0.12], "O56": [7.12, 8.12, 5.28], "O58": [2.93, 5.91, 8.51], "O61": [10.38, 8.59, 8.76], "O62": [5.2, 6.6, 9.95], "O63": [7.67, 3.02, 7.06], "O65": [5.16, 10.56, 4.54], "O66": [1.15, 6.13, 0.7], "O68": [5.53, 1.17, 9.46], "O69": [3.58, 10.86, 10.5], "O70": [0.17, 6.99, 10.56], "O72": [7.73, 3.05, 1.92], "O73": [0.61, 8.32, 4.54], "O75": [8.66, 6.79, 10.3], "O76": [0.54, 10.21, 6.61], "O78": [2.97, 8.07, 10.85], "O79": [5.42, 3.71, 5.4], "O80": [4.0, 1.15, 5.09], "O81": [1.03, 7.85, 7.83], "O83": [5.98, 9.17, 2.31], "O87": [3.92, 11.19, 2.05], "O88": [1.85, 0.01, 0.34], "O89": [1.49, 3.52, 3.93], "O90": [2.62, 10.7, 5.56], "O93": [9.67, 1.38, 6.55], "O94": [7.77, 8.13, 7.99], "O96": [3.24, 8.79, 3.14], "O97": [2.38, 6.22, 3.68], "O98": [8.84, 3.23, 4.44], "O99": [7.84, 7.88, 0.72], "O100": [10.3, 10.51, 1.99], "O101": [0.99, 9.71, 9.75], "O104": [7.29, 12.13, 7.17], "O106": [3.2, 9.48, 8.19], "O108": [6.49, 2.76, 11.58], "Cu109": [0.87, -1.18, 4.89]}}, {"charge": "+1", "unpaired_electrons": 0, "carriers": "on or beside the defect", "lowest_of_the_charges_tried_at_fermi_levels": "above 1.42 eV and below 4.34 eV", "formation_energy_in_r2scan_ev": -1.42, "correction_included_in_hse06_ev": 0.44, "bonds_of_the_added_Cu": "O at 1.95, O at 1.95 Å", "other_minima": [{"uncorrected_energy_over_this_in_hse06_ev": 0.12, "unpaired_electrons": 0}], "unpaired_electrons_tried_in_either_method": [0, 2], "starts": {"HSE06": 2, "r²SCAN": 22}, "largest_force_ev_per_angstrom": 0.018, "relaxed_positions_of_atoms_that_moved_over_0.15_angstrom": {"Ge3": [2.15, 10.04, 6.82], "Ge7": [11.26, 3.83, 8.01], "Ge35": [0.96, 2.17, 10.03], "O40": [2.89, 8.91, 5.74], "O43": [11.65, 9.01, -0.07], "O65": [4.6, 11.08, 4.18], "O69": [3.45, 10.72, 10.8], "O71": [10.57, 4.02, 6.43], "O80": [4.16, 1.68, 5.46], "O86": [0.65, 2.49, 8.26], "O90": [2.41, 11.7, 6.08], "O97": [2.52, 6.55, 3.98], "O98": [9.06, 3.06, 4.29], "O102": [10.02, 3.52, 9.19], "O103": [12.03, 5.27, 8.49], "Cu109": [1.45, 1.12, 7.14]}}, {"charge": "0", "unpaired_electrons": 1, "carriers": "on or beside the defect", "formation_energy_in_r2scan_ev": 2.09, "bonds_of_the_added_Cu": "O at 1.80, O at 1.89, Ge at 2.35 Å", "atoms_with_most_spin": [{"atom": "Cu109", "spin": 0.43}, {"atom": "Ge1", "spin": 0.27, "from_the_added_atom_angstrom": 2.4, "bonds": "O at 1.73, O at 1.76, O at 2.03, Cu at 2.35 Å"}], "other_minima": [{"uncorrected_energy_over_this_in_hse06_ev": 0.25, "unpaired_electrons": 1}], "unpaired_electrons_tried_in_either_method": [1], "starts": {"HSE06": 2, "r²SCAN": 23}, "largest_force_ev_per_angstrom": 0.036, "relaxed_positions_of_atoms_that_moved_over_0.15_angstrom": {"Ge1": [2.97, 2.99, 2.4], "Ge3": [2.14, 9.99, 6.79], "Ge5": [9.3, 2.91, 6.21], "Ge6": [11.28, 7.37, 3.45], "Ge7": [11.26, 3.91, 8.21], "Ge8": [5.93, 1.18, 11.16], "Ge10": [4.72, 5.96, 8.31], "Ge13": [1.92, 4.84, -0.13], "Ge14": [11.48, 9.62, 1.13], "Ge15": [11.51, 7.05, 0.08], "Ge19": [1.83, 11.75, 1.7], "Ge20": [2.5, 9.69, 9.93], "Ge21": [6.99, 7.26, 6.77], "Ge23": [8.2, 2.11, 3.38], "Ge27": [8.73, 8.7, 4.67], "Ge28": [8.98, 0.41, 7.97], "Ge30": [2.96, 0.42, 11.49], "Ge31": [3.96, 6.88, 11.1], "Ge32": [6.0, 12.0, 8.16], "Ge35": [0.95, 2.17, 10.07], "O37": [4.42, 1.15, 12.03], "O38": [3.02, 5.43, 11.05], "O39": [9.57, 7.6, 3.58], "O40": [2.76, 8.57, 5.97], "O41": [5.28, 7.05, 7.05], "O43": [10.91, 8.79, -0.27], "O44": [8.4, 9.67, 10.34], "O45": [2.37, 1.19, 10.04], "O46": [1.09, 5.54, 6.13], "O47": [4.71, 12.01, 7.04], "O48": [8.37, 10.22, 3.91], "O49": [9.91, 10.99, 7.72], "O50": [0.85, 0.29, 3.17], "O51": [1.16, 10.29, 1.0], "O52": [10.01, 6.25, 0.48], "O54": [7.55, 5.15, 0.16], "O56": [7.22, 8.09, 5.26], "O58": [3.06, 5.55, 8.08], "O59": [11.41, 1.32, 10.53], "O60": [11.77, 7.97, 1.84], "O61": [10.37, 8.26, 8.85], "O62": [5.15, 6.65, 9.84], "O64": [6.0, 10.52, 9.08], "O65": [4.95, 10.84, 4.38], "O66": [0.85, 5.85, 0.76], "O67": [6.71, 1.63, 4.14], "O68": [5.65, 1.25, 9.44], "O69": [3.3, 10.82, 10.97], "O71": [10.52, 4.07, 6.64], "O72": [7.87, 3.14, 2.05], "O73": [0.48, 8.34, 4.43], "O74": [2.93, 4.11, 1.08], "O75": [8.42, 6.82, 10.44], "O77": [4.65, 3.23, 2.9], "O78": [2.92, 8.15, 10.61], "O79": [5.55, 3.92, 5.42], "O80": [4.0, 1.5, 4.97], "O82": [4.75, 7.25, 0.44], "O83": [5.65, 9.41, 2.14], "O86": [0.64, 2.62, 8.4], "O87": [3.55, 11.46, 1.99], "O88": [1.84, 0.83, 0.52], "O89": [1.92, 3.71, 3.97], "O91": [5.62, 4.47, 8.18], "O92": [10.73, 11.36, 4.86], "O93": [9.89, 1.42, 6.88], "O95": [8.8, 1.03, 9.6], "O97": [2.59, 6.47, 3.97], "O98": [9.19, 3.02, 4.49], "O100": [10.35, 10.52, 2.02], "O101": [0.76, 9.66, 10.04], "O102": [10.01, 3.58, 9.39], "O103": [12.05, 5.38, 8.59], "O105": [0.98, 3.52, 11.15], "O106": [3.0, 10.06, 8.3], "O107": [11.71, 5.7, 3.62], "O108": [6.61, 2.66, 11.64], "Cu109": [1.28, 1.96, 3.66]}}, {"charge": "−1", "unpaired_electrons": 0, "carriers": "on or beside the defect", "lowest_of_the_charges_tried_at_fermi_levels": "above 4.34 eV", "formation_energy_in_r2scan_ev": 5.11, "correction_included_in_hse06_ev": 0.13, "bonds_of_the_added_Cu": "O at 1.83, Ge at 2.21 Å", "unpaired_electrons_tried_in_either_method": [0], "starts": {"HSE06": 1, "r²SCAN": 30}, "largest_force_ev_per_angstrom": 0.028, "relaxed_positions_of_atoms_that_moved_over_0.15_angstrom": {"Ge1": [2.64, 2.92, 2.51], "Ge2": [0.09, 8.2, 9.74], "Ge3": [1.93, 9.0, 7.17], "Ge4": [2.32, 8.05, 4.54], "Ge7": [11.2, 4.04, 7.91], "Ge10": [4.59, 5.98, 8.31], "Ge12": [6.54, 4.47, 6.57], "Ge18": [5.11, 3.11, 4.31], "Ge19": [2.28, 11.84, 1.63], "Ge20": [2.77, 9.43, 10.05], "Ge21": [6.97, 7.4, 7.02], "Ge22": [1.35, 5.12, 4.45], "Ge23": [7.9, 2.09, 3.27], "Ge24": [3.65, 11.27, 5.55], "Ge25": [1.48, 6.09, 7.45], "Ge26": [4.41, 9.89, 2.91], "Ge28": [8.84, 0.44, 7.74], "Ge32": [5.87, 11.68, 8.06], "Ge36": [9.81, 2.27, 10.12], "O40": [2.23, 7.39, 6.33], "O41": [5.24, 7.21, 7.22], "O42": [8.89, 0.66, 3.11], "O44": [8.4, 9.68, 10.67], "O46": [1.41, 4.86, 6.16], "O47": [4.64, 11.17, 7.03], "O50": [2.34, 1.2, 2.8], "O51": [1.02, 10.73, 2.15], "O53": [7.64, 5.8, 6.89], "O55": [5.82, 9.34, 11.74], "O58": [2.88, 5.78, 8.45], "O61": [10.39, 8.64, 9.12], "O62": [5.16, 6.46, 9.9], "O63": [7.58, 3.1, 6.8], "O65": [4.85, 10.74, 4.33], "O67": [6.35, 1.86, 4.0], "O68": [5.47, 1.04, 9.22], "O69": [3.58, 10.88, 10.54], "O71": [10.41, 4.02, 6.36], "O72": [7.61, 2.73, 1.69], "O74": [2.19, 3.31, 0.88], "O76": [0.63, 10.19, 7.06], "O77": [4.31, 3.38, 2.74], "O78": [3.08, 8.05, 11.07], "O79": [6.02, 4.52, 4.9], "O80": [3.92, 2.85, 5.48], "O81": [0.95, 7.77, 8.23], "O82": [5.11, 7.04, 0.49], "O83": [5.86, 9.13, 2.32], "O85": [9.32, 2.71, 11.72], "O87": [3.79, 10.97, 1.65], "O88": [1.79, 0.29, 0.19], "O89": [1.51, 3.62, 3.62], "O90": [2.8, 9.55, 5.64], "O91": [5.31, 4.48, 7.8], "O93": [9.56, 1.37, 6.44], "O94": [7.76, 8.32, 8.25], "O95": [8.7, 1.18, 9.32], "O96": [3.16, 8.69, 3.14], "O97": [2.45, 6.37, 3.93], "O100": [10.18, 10.44, 2.12], "O102": [9.97, 3.7, 9.13], "O103": [11.85, 5.6, 8.17], "O104": [7.33, 11.94, 7.13], "O106": [3.18, 9.24, 8.37], "Cu109": [2.94, 1.31, 5.53]}}]}